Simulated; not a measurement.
{"formula": "Mg2Pt3Ga", "space_group": "R-3m", "property": "optical response and colour of a metal", "method": {"name": "r²SCAN", "program": "dft", "known_error": "In our tests on 21 metals, its reflectance near 633 nm missed the measured one by 4 percentage points in the median, but by 19 to 28 in copper, TiN and AuAl₂, and in an earlier test by 38 in VN."}, "notes": ["The spectrum is that of independent particles, without local fields or spin–orbit coupling. The free electrons' damping isn't calculated, but taken as 0.1 eV. The transitions between bands are smeared by 0.1 eV, and their lifetimes, which would smooth peaks and dips, are left out.", "A reflectance is a flat surface's at normal incidence, and the colour is that of its mirror reflection in daylight. They and ε are means over polarisations. The film is free-standing and has that mean ε, and the sunlight is AM1.5G. The sphere is far smaller than the wavelength, and a value for a range is a mean over photon energy.", "The lowest plasmon is taken as the first energy at which ε₁ rises through zero with an ε₂ under 2, or under 5 if that zero is sharp. The strongest peak of energy loss can lie far higher. Over 8 eV ε₁ often grazes zero, so the plasmon can be many eV wide, and another zero could have counted. Its energy hasn't been tested against measurement."], "values": {"unscreened_plasma_energy_of_free_electrons_eV": 4.2, "least_unscreened_plasma_energy_over_polarisations_eV": 3.44, "polarisation_of_plasmon_and_onset": "along c", "lowest_plasmon_eV": 14.35, "interband_onset_eV": null, "reflectance_percent": {"450 nm": 54, "550 nm": 61, "633 nm": 61, "650 nm": 62}, "permittivity_at_633_nm": {"ε1": -4.4, "ε2": 21}, "interband_ε2": {"0.5 eV": 31, "0.75 eV": 18, "1 eV": 36, "1.25 eV": 47, "1.5 eV": 32, "2 eV": 21, "3 eV": 12, "5 eV": 7.3}, "plasmonic_quality_−ε1/ε2_at_633_nm": 0.21, "colour_CIELAB": {"L*": 82, "a*": -2, "b*": 5, "C*": 5}, "sunlight_absorbed_by_an_opaque_piece_percent": 39, "daylight_through_a_10_nm_film_percent": 22, "width_of_hyperbolic_range_eV": 0.0, "absorption_of_a_small_sphere_in_water_um2_per_um3": {"400 to 700 nm": 17, "700 to 1350 nm": 3.4}, "mean_interband_ε2_from_800_to_2500_nm": 33}, "structure": {"cell": {"a": 5.443, "c": 11.642}, "sites": [["Mg", "6c", 0, 0, 0.3747], ["Pt", "9d", 0.5, 0, 0.5], ["Ga", "3a", 0, 0, 0]], "relaxed_in": "r²SCAN", "starting_structure": "a calculated one from the Alexandria database"}, "ground_state": {"method": "r²SCAN", "program": "dft", "energy_above_hull_meV_per_atom": 46, "magnetic_order": "none"}, "notes_on_the_results": {"notes": ["The free electrons' plasma energy is 4.20 eV (3.4 across c and 5.4 along c). The plasmon is given for light polarised along c, where the crystal conducts best. That polarisation's ε₁ first rises through zero at 0.80 eV, but with an ε₂ of 35 that is too damped to count as a plasmon. The lowest zero that is sharp, or has little loss, is the plasmon at 14.35 eV.", "Up to 8 eV, the mean ε₂ of the transitions between bands has a local peak of 48 at 1.2 eV. For light polarised along c, the ε₂ of the transitions between bands is already over 1 at 0.3 eV, the lowest energy that is looked at, so no onset is given. A clear window, in which it stays under 1 just above the plasmon, is looked for only where the plasmon lies under 5 eV.", "At 633 nm, by axis, ε is −0.33 + 25i across c and −13 + 15i along c. Depending on the polarisation, it reflects 57% across c and 69% along c, a contrast of 12 points.", "The absorption of a small sphere of it in water has no strong, clear peak between 0.5 and 5 eV, but rises to 70 μm² per μm³ by 5 eV. The sphere's plasmon needs ε₁ near −3.5 and a small ε₂.", "From 3.63 eV to 5.02 eV, ε₁ is negative for one polarisation and positive for another, and that is the widest of several such stretches. But to count as hyperbolic it has to be larger in size than ε₂ in both, and no such range is 0.05 eV wide. Within that stretch it comes nearest at 4.12 eV, where ε is 1.8 + 7.1i across c and −3.4 + 6.5i along c."]}, "run_times": {"this_property": ["r²SCAN single point with independent-particle optics (6 atoms, 676 k-points, 338-point k-mesh for the optics, 90 bands, k·p interpolation between the k-points): 58 s on 4 vCPUs (AMD EPYC)."]}}